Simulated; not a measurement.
{"formula": "Cu2HfTe3", "space_group": "C2/m", "property": "point defect", "of": {"defect": "F on Te's site", "site": ["Te", "4i", 0.4152, 0, 0.6389]}, "method": {"name": "HSE06 supercell at one k-point, with the atoms held where r²SCAN left them after a search in PBEsol, and corrected for its size", "program": "VASP 6.6.1, with our DFT code for the band gap and the permittivities, and pydefect 0.10.1 for the correction", "known_error": "Twenty donors' levels were 0.13 eV from measured ones on average, but the eight deeper than 0.1 eV were 0.3 off and the worst 1.2."}, "notes": ["Charges from +1 to −1 were calculated, in a supercell of 48 atoms whose images lie 11.0 Å apart. There, at one mean-value k-point, away from Γ, VASP relaxed 13 defect structures with PBEsol, and then, with r²SCAN, the best at each charge that the defect held. A relaxation stops, often at its first step in the second functional, once it is predicted to gain under 4 meV more in the first or 8 meV in the second, and that gain is counted. One that runs out of steps may have up to 50 meV left. The size correction (after Kumagai and Oba) uses a static permittivity of 11 to 22 by axis, from our DFT code's perturbation theory with r²SCAN. That functional gives this crystal a direct gap of only 0.42 eV, so the permittivity is a rough one, from a coarse k-mesh that avoids the points of high symmetry. Of three sites it is on the one that is lowest at a charge of +1, by 0.35 and 1.14 eV in PBEsol. Its other charges were started only there, and on another site its levels may differ.", "Only the nearest neighbours are listed, so longer bonds may be left out.", "A shallow level's depth isn't the hybrid's own, since the model takes its mass and permittivity from the study in r²SCAN.", "The remaining notes are on the crystal's structure and ground state.", "The ground state's two gaps alone don't show whether spin–orbit coupling has inverted the bands.", "r²SCAN puts Cu's and Ag's filled d levels too high, so such a compound's gap is typically 0.6 to 1.1 eV too narrow, and can close."], "caution": "Some of these results are doubtful; see the notes after them.", "structure": {"cell": {"a": 20.421, "b": 4.079, "c": 7.314, "beta": 98.89}, "sites": [["Cu", "4i", 0.0487, 0, 0.1492], ["Cu", "4i", 0.2859, 0, 0.5752], ["Hf", "4i", 0.3535, 0, 0.9469], ["Te", "4i", 0.0807, 0, 0.8226], ["Te", "4i", 0.2496, 0, 0.2176], ["Te", "4i", 0.4152, 0, 0.6389]], "relaxed_in": "r²SCAN", "starting_structure": "a measured one from the Crystallography Open Database"}, "values": {"host_band_gap_eV": 0.55, "stable_charges": [1, 0], "transition_levels": [{"charges": "+1/0", "above_valence_band_eV": 0.49, "below_conduction_band_eV": 0.06, "kind": "shallow donor"}]}, "ground_state": {"method": "r²SCAN", "program": "our DFT code", "energy_above_hull_meV_per_atom": 0, "magnetic_order": "none"}, "notes_on_the_results": {"notes": ["VASP then ran HSE06 on two of the defect's structures and on the perfect cell, with the atoms held. Those are the states that were stable in r²SCAN or might become so, and the hybrid hasn't tested any other charge. The valence-band top is the perfect cell's highest level, moved by r²SCAN's step from its k-point to the true top, and the gap of 0.5 eV is HSE06's by our DFT code. These values leave out spin–orbit coupling, which narrows the ground state's gap by 0.10 eV.", "As the Fermi level rises through the gap, the defect's charge goes from +1 to 0. (+1/0) is shallow: no deeper state of its electron was found, and a hydrogen-like model with a calculated band mass of 0.93 free-electron masses binds it by roughly 0.057 eV. No negative state was found to be stable in the gap.", "Counting from the valence-band top, the study from r²SCAN's energies, in the same gap, has (+1/0) shallow, about 0.057 eV from the conduction-band bottom by a hydrogen-like model.", "At a charge of +1, it has 1 Hf at 1.89 Å, where Te had 3 Cu at 2.60 Å and 1 Hf at 2.74 Å (of which 3 Cu are now 2.95 to 3.08 Å away), and lies 0.8 Å off the site.", "At a charge of −1 the extra electrons spread widely from each of the search's usual starting structures that settled in PBEsol, whose conduction band lies too low. A DX centre isn't ruled out."]}, "run_times": {"this_property": ["Our DFT code, r²SCAN single point (12 atoms, 36 k-points): 8 s on 4 vCPUs (AMD EPYC 9R45).", "Our DFT code, HSE06 single point with band energies, 3 runs (12 atoms, 64 k-points): from 3.5 min (bands at 3 k-points) to 6.2 min (bands at 10 k-points) on 16 vCPUs (AMD EPYC), summing to 15 min.", "Our DFT code, HSE06 single point (12 atoms, 64 k-points): 3.0 min on 16 vCPUs (AMD EPYC).", "Our DFT code, r²SCAN single point with band energies (12 atoms, 80 k-points, bands at 4 k-points): 13 s on 4 vCPUs (Intel Xeon 6975P-C).", "Our DFT code, r²SCAN DFPT permittivity and Born charges with their ground state (12 atoms, 36 k-points): 3.2 min on 16 vCPUs (AMD EPYC).", "Our DFT code, r²SCAN DFPT Γ-point phonons with their ground state (12 atoms, 36 k-points): 29 min on 16 vCPUs (Intel Xeon).", "pydefect, finite-size charge corrections, 13 runs: 2 to 3 s each on 4 vCPUs (AMD EPYC), summing to 30 s.", "Its runs, timed or not, include those on the perfect crystal, and the semilocal search for the defect's structures."]}}